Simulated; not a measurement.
{"formula": "RbAu", "space_group": "Pm-3m", "property": "infrared spectrum", "method": {"name": "r²SCAN, from the harmonic vibrations at Γ and the Born charges", "program": "dft", "known_error": "In our tests of r²SCAN on 200 measured infrared and Raman lines of 41 crystals, half of the frequencies were within 1.6% and nine in ten within 7%, soft ones worst, but no intensity was compared with a measurement."}, "notes": ["By symmetry, the optical modes are T1u, seen in infrared spectra alone.", "The lines are at their harmonic, transverse frequencies. Stability away from Γ wasn't calculated. Intensities are areas, averaged over directions and for a mole of the formula as it's written. A relative one has the largest as 100. Only the main shares of the kinetic energy are given.", "The values leave out spin–orbit coupling.", "The remaining notes are on the crystal's structure and ground state.", "A real form can lie above another if it is made at high pressure or temperature. DFT can also misrank two forms, as r²SCAN puts rutile above anatase, and hcp Co above bcc.", "In an intermetallic compound, boride, carbide or silicide of a transition metal, the gap in r²SCAN can be too wide as well as too narrow."], "caution": "The crystal's structure or ground state is in some doubt; see the notes after the results.", "structure": {"cell": {"a": 4.098}, "sites": [["Rb", "1a", 0, 0, 0], ["Au", "1b", 0.5, 0.5, 0.5]], "relaxed_in": "r²SCAN", "starting_structure": "a measured one from the Crystallography Open Database"}, "values": {"infrared_active_lines": 1, "strongest_line_cm-1": 71, "its_intensity_km_per_mol": 64.5, "total_intensity_km_per_mol": 64.5, "highest_polar_longitudinal_frequency_cm-1": 90, "lines": [{"frequency_cm-1": 71, "symmetry": "T1u", "relative_intensity": 100, "raman_active": false, "kinetic_energy": "Rb 70%, Au 30%"}]}, "ground_state": {"method": "r²SCAN", "program": "dft", "energy_above_hull_meV_per_atom": 24, "magnetic_order": "none"}, "notes_on_the_results": {"notes": ["The Born charges, as means over directions and each element's atoms, are 1.15 for Rb and −1.15 for Au. A flat surface's strongest phonon polariton, at which the permittivity is −1, lies at 87 cm⁻¹.", "The remaining notes are on the crystal's structure and ground state.", "The crystal lies 24 meV per atom above another structure of this formula, one from Alexandria in space group Cmcm."]}, "run_times": {"this_property": ["r²SCAN DFPT Γ-point phonons, permittivity and Born charges with their ground state (2 atoms, 256 k-points, 9×9×9 k-mesh for the density and further k-points of its own for the field's response): 19 s on 4 vCPUs (AMD EPYC)."]}}